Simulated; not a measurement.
{"formula": "CeCrGe3", "space_group": "P6_3/mmc", "property": "magnetic ground state among collinear orders", "method": {"name": "r²SCAN", "program": "dft", "known_error": "On compounds of Ce, Yb and the actinides in our tests, it told rightly whether a magnet has a net moment or is an antiferromagnet in 29 of 41, and gave moments to 30 of 43 that have no magnetic order."}, "notes": ["The moments are spins alone, and a site's is that within a sphere whose radius is about 0.4 of its atom's shortest bond.", "r²SCAN leaves the 4f electron of trivalent Ce at the Fermi level, which can make an insulator a metal. A partly filled 4f shell has several states in r²SCAN, and a calculation can end in one that is up to 0.1 eV per atom above the lowest.", "Plain r²SCAN's moments in the antiferromagnetic metals that we tested were about right where the measured ones are large, but 1 to 2 μB too high where those are about 2 μB or less. Plain r²SCAN also gives moments, small or large, to many metals that have no magnetic order.", "The moment on Ce is the spin alone, without the orbital moment, which opposes the spin and is usually larger."], "caution": "Some of these results are doubtful; see the notes after them.", "structure": {"cell": {"a": 6.151, "c": 5.874}, "sites": [["Ce", "2c", "1/3", "2/3", 0.25], ["Cr", "2a", 0, 0, 0], ["Ge", "6h", 0.8047, 0.6094, 0.25]], "relaxed_in": "r²SCAN", "starting_structure": "a measured one from the Crystallography Open Database"}, "values": {"magnetic_order": "antiferromagnetic", "kind_of_order_is_decided_in_this_method": true, "net_moment_μB_per_formula_unit": 0.0, "site_moments_μB": {"Ce": [0.94, -0.94, 0.83, -0.83], "Cr": [2.72, -2.72], "Ge": [0.06, -0.06, 0.0]}, "list_of_orders": [{"order": "the ground state's order (spins opposed in half of the Cr–Cr pairs at 2.91 Å, none at 6.13 Å, half of the Ce–Ce pairs at 4.58 Å and 1/4 of the Ce–Cr pairs at 3.82 Å)", "energy_meV_per_magnetic_atom": -22}, {"order": "parallel spins", "energy_meV_per_magnetic_atom": 0}, {"order": "Ce opposed to Cr (spins opposed in none of the Cr–Cr pairs at 2.91 Å, none at 6.13 Å, none of the Ce–Ce pairs at 4.58 Å and all of the Ce–Cr pairs at 3.82 Å)", "energy_meV_per_magnetic_atom": 8.2}, {"order": "spins opposed in all of the Cr–Cr pairs at 2.91 Å, none at 6.13 Å, none of the Ce–Ce pairs at 4.58 Å and half of the Ce–Cr pairs at 3.82 Å", "energy_meV_per_magnetic_atom": 18.2}]}, "measured": ["The measured magnetic order of its Cr atoms is ferromagnetic, by magnetic susceptibility, on a polycrystal, at low temperature (Sichelschmidt et al., arXiv:2109.09341, 2021).", "The measured ordered moment of its Cr atoms is 1.1 μB, at 10 K, by neutron diffraction, on a powder (Das et al., Physical Review B, 2016).", "A real order can be non-collinear, or repeat over a longer distance than any of the few arrangements that are calculated.", "An ordered moment that is measured by neutrons includes the orbital part, and in an antiferromagnet is lowered by zero-point fluctuations of the spins, while a calculated one is the spin within a sphere."], "ground_state": {"method": "r²SCAN", "program": "dft", "energy_above_hull_meV_per_atom": 0}, "notes_on_the_results": {"notes": ["By their coarse meshes of k-points, the list's energies can be several meV off.", "Cr spins are opposed in half of the Cr–Cr pairs at 2.94 Å. Ce spins are opposed in half of the Ce–Ce pairs at 4.61 Å and in all at 5.87 Å.", "This is the lowest state found from 11 collinear starts. The list's distances and energies, per Ce or Cr atom, are from rougher runs with fewer k-points, on the structure relaxed from parallel spins. With the two compared states relaxed and with the full k-points, this state lies 28 meV per Ce or Cr atom below parallel spins. The list leaves out further states, from +11.3 up.", "In its magnetic order, a distortion shifts atoms by up to 0.03 Å, which is averaged out in the structure that is given."]}}